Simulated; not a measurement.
{"formula": "EuZn2Sn2", "space_group": "P4/nmm", "property": "magnetic ground state among collinear orders", "method": {"name": "r²SCAN", "program": "dft", "known_error": "On compounds whose moments are Eu's in our tests, it told rightly whether a magnet has a net moment or is an antiferromagnet in 40 of 65, gave a net moment to 25 of the 51 antiferromagnets, and gave moments to all 6 that have no magnetic order. Its competing phases and elements may have used any of our builds. Put on one zero, their energies agreed within 0.13 meV per atom in nine of ten, but about one magnetic run in fifty ended in another state."}, "notes": ["The moments are spins alone, and a site's is that within a sphere whose radius is about 0.4 of its atom's shortest bond.", "The values with spin–orbit coupling rest on a further run, with no atom moved and the spins started along c. All the others leave it out.", "r²SCAN puts Eu's filled 4f levels too high, which narrows the gap of a compound of divalent Eu or closes it, and its volume can be 5% too small.", "r²SCAN can choose the wrong magnetic order in a metal."], "caution": "Some of these results are doubtful; see the notes after them.", "structure": {"origin_choice": 2, "cell": {"a": 4.601, "c": 11.183}, "sites": [["Eu", "2c", 0.25, 0.25, 0.2449], ["Zn", "2a", 0.75, 0.25, 0], ["Zn", "2c", 0.25, 0.25, 0.637], ["Sn", "2b", 0.75, 0.25, 0.5], ["Sn", "2c", 0.25, 0.25, 0.8675]], "relaxed_in": "r²SCAN", "starting_structure": "a calculated one from the Materials Project"}, "values": {"magnetic_order": "antiferromagnetic", "kind_of_order_is_decided_in_this_method": false, "net_moment_μB_per_formula_unit": 0.0, "site_moments_μB": {"Eu": [6.92, -6.92]}, "with_spin_orbit": {"sizes_of_spin_moments_μB": {"Eu": 6.88}}, "without_it_on_the_same_k_points": {"sizes_of_spin_moments_μB": {"Eu": 6.91}}, "list_of_orders": [{"order": "the ground state's order (spins opposed in none of the Eu–Eu pairs at 4.60 Å, none at 6.37 Å and all at 6.57 Å)", "energy_meV_per_magnetic_atom": -1.7}, {"order": "spins opposed in none of the Eu–Eu pairs at 4.60 Å, all at 6.37 Å and all at 6.57 Å", "energy_meV_per_magnetic_atom": -0.9}, {"order": "spins opposed in half of the Eu–Eu pairs at 4.60 Å, half at 6.37 Å and half at 6.57 Å", "energy_meV_per_magnetic_atom": -0.7}, {"order": "parallel spins", "energy_meV_per_magnetic_atom": 0}, {"order": "spins opposed in all of the Eu–Eu pairs at 4.60 Å, half at 6.37 Å and half at 6.57 Å", "energy_meV_per_magnetic_atom": 1.2}]}, "ground_state": {"method": "r²SCAN", "program": "dft", "energy_above_hull_meV_per_atom": 13}, "notes_on_the_results": {"notes": ["By their coarse meshes of k-points, the list's energies can be several meV off.", "The magnetic order is undecided, since the lowest states are too close to rank with confidence. One of them has a net moment of 6.9 μB per formula unit, and the values are for another. Spins are parallel out to 6.51 Å, and opposed in all of the Eu–Eu pairs at 6.57 Å and in none at 9.11 Å. The spins form (001) layers 5.5 to 5.7 Å apart, two up and two down.", "This is the lowest state found from six collinear starts. The list's distances and energies, per Eu, are from rougher runs with fewer k-points, on the structure relaxed from parallel spins. With the full k-points, and relaxed only where that promised a gain, this state lies 2.3 meV per Eu below parallel spins. Relaxing this order promised next to no gain, so its structure is the one to which the parallel start relaxed. The list leaves out further states, from +0.6 up."]}}